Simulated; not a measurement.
{"material": "amorphous SiO₂/largely crystalline HfO₂ with an oxide layer of 75% Ga and 25% Nb", "family": "dipole layers between amorphous silica and largely crystalline hafnia", "design": {"dopant": "Nb", "codopant": "Ga", "share": 75}, "added_cations_1e14_per_cm2": {"Ga": 5.44, "Nb": 1.81}, "method": "Learned potentials made this structure. NEP89 quenched the two films, and PET-MAD relaxed them, and then, with every mass set to 25 u, melted the middle of the stack at 5000 K, held it at 3200 K for 4.5 ps, cooled it to 1400 K in 9 ps and then to 100 K, and relaxed it. r²SCAN at 500 eV (PAW, Γ point, dipole correction) then relaxed it for up to 12 steps, towards 0.12 eV/Å. Atoms tagged 0 stayed where the potentials put them, and those tagged 2 moved as one body. The undoped stacks' and crystalline oxides' values were calculated beforehand in the DFT code, with the same PAW files. A threshold shift is the vacuum step of a blank, which is the same stack with a layer of HfO₂, less this stack's.", "check_against_measurements": "This method missed its check: for six elements, differences between mean shifts were 0.32 V off, where 0.25 was allowed and predicting no change gives 0.44. That supports a large change's direction, and not its size. The other quantities are unchecked. No measured shift was compared for Ga. No measured shift was compared for Nb.", "limits": "There is no silicon channel, gate metal or fixed charge, and the layer was put at the interface by hand. The potentials have no explicit long-range electrostatics. PET-MAD's energies favour large dipoles more than r²SCAN's do, so it probably exaggerates differences between layers. The slab's free faces can set its gap. The melt's height is fixed by an assumed volume for each oxide, which the added thickness mostly repeats.", "note": "This is one small glass. Its step scatters from glass to glass by 0.6 to 1.2 V, depending on the layer, so only the mean of many is a prediction. A state's shares are as the DFT code divides it among the atoms, and another division would give other shares.", "zero_of_the_shifts": "The blank only adds HfO₂ to HfO₂, which should shift nothing, yet its vacuum step lies 0.26 ± 0.05 V from that of the stack with no layer, for an unknown cause. So the zero of these shifts is unsure by about that much, and those from the blank were mostly more negative than the measured ones.", "threshold_shift_of_all_cells_V": {"mean": 0.107, "standard_error": 0.062, "cells": 126, "mean_from_the_stack_with_no_layer": 0.369}, "r2SCAN": {"vacuum_step_hafnia_less_silica_eV": -1.277, "slab_gap_eV": 2.668, "highest_filled_state_shares": {"O": 0.93, "Si": 0.0, "Hf": 0.05, "Ga": 0.02, "Nb": 0.0}, "lowest_empty_state_shares": {"O": 0.31, "Si": 0.01, "Hf": 0.03, "Ga": 0.02, "Nb": 0.64}, "threshold_shift_V": 0.361, "largest_force_left_eV_per_angstrom": 0.189, "dopants": {"Ga": {"effective_coordination_number": 4.31, "oxygen_bond_angstrom": 1.894, "share_of_its_oxygens_on_Si": 0.32, "share_of_its_oxygens_on_Hf": 0.72}, "Nb": {"effective_coordination_number": 4.18, "oxygen_bond_angstrom": 1.904, "share_of_its_oxygens_on_Si": 0.22, "share_of_its_oxygens_on_Hf": 0.67}}, "Si_O_Si_bridges": 41, "oxygens_on_one_Si": 14, "O_O_bonds": 0}, "structure_from_the_learned_potentials": {"cell_angstrom": [10.5, 10.5, 29.0], "elements": "O O O O O O O O O O Si O O Si O Si O Si Si Si O O Si O Si Si O O O O O O O O O Si Si Si Si O O O O Si Si Si Si O O O O O O Si O Si Si Si O Si Si O O O Si O O O O O O O O O Hf O O Hf O O O O Hf Hf O Hf Hf O O O O O O O Hf Hf Hf O O O Hf O O O O Hf O O O O O Hf Hf O O O O Hf O O O Hf Hf O O Hf Hf O O O Hf O Hf O O Hf Hf O Hf O Hf O O O O O Ga O O Ga Ga O O O Nb Ga O O O O O O O Nb Ga Ga", "tags": "1111110101100110011011001100011111101000000011001010110101000101010000002122121222221111211211111221122111122212122222112121221122222111112122111111111111111111111111", "positions_angstrom": [[3.12, 7.571, 12.166], [1.762, 5.391, 15.625], [9.227, 10.049, 10.763], [1.237, 0.373, 10.0], [9.975, 5.14, 11.221], [5.817, 4.994, 15.152], [4.453, 9.65, 6.826], [9.762, 0.174, 13.252], [8.537, 1.467, 6.377], [8.255, 6.956, 10.659], [3.373, 6.014, 11.868], [7.376, 3.233, 5.064], [0.946, 4.693, 7.066], [2.913, 1.219, 12.685], [5.537, 0.221, 10.678], [6.876, 3.673, 8.988], [5.668, 2.308, 6.589], [5.764, 0.418, 12.272], [1.355, 1.978, 10.289], [7.638, 4.477, 6.105], [7.634, 4.563, 10.077], [6.972, 2.103, 9.463], [7.037, 1.801, 5.85], [3.736, 7.984, 8.885], [0.499, 5.322, 12.47], [10.299, 10.246, 9.587], [4.227, 7.091, 6.478], [0.634, 2.072, 6.658], [2.06, 8.692, 6.96], [7.903, 8.672, 12.504], [1.958, 5.278, 11.762], [4.131, 5.872, 10.44], [7.359, 0.71, 12.39], [0.068, 2.364, 11.175], [4.906, 7.508, 14.555], [10.15, 5.696, 7.09], [8.517, 6.256, 16.617], [1.544, 3.213, 7.396], [5.978, 0.838, 9.237], [6.539, 0.26, 5.473], [0.088, 8.867, 8.792], [5.784, 6.479, 8.455], [7.687, 3.846, 7.603], [4.573, 2.698, 7.715], [7.153, 7.452, 11.732], [4.876, 7.078, 9.664], [0.469, 8.68, 7.21], [9.09, 5.178, 5.965], [5.836, 7.811, 10.791], [5.279, 3.87, 8.63], [5.449, 9.639, 13.171], [10.352, 9.984, 6.434], [2.659, 1.984, 11.296], [8.592, 10.112, 12.259], [9.738, 0.863, 8.564], [5.461, 6.081, 13.948], [5.798, 6.813, 6.848], [8.905, 5.592, 10.098], [4.536, 1.378, 8.671], [9.944, 0.983, 6.964], [3.575, 8.362, 7.296], [8.534, 5.646, 18.151], [6.461, 5.6, 6.019], [10.004, 7.018, 16.585], [6.073, 9.755, 6.689], [4.538, 1.445, 12.963], [9.519, 5.755, 8.583], [6.605, 8.215, 6.537], [3.15, 3.108, 7.055], [6.627, 10.364, 8.105], [1.504, 2.949, 8.983], [10.481, 7.232, 6.693], [4.684, 1.385, 22.118], [1.518, 8.012, 18.56], [1.182, 8.106, 23.508], [1.18, 9.36, 21.925], [6.453, 0.126, 20.262], [6.431, 5.521, 22.407], [9.748, 2.95, 19.181], [1.184, 6.634, 22.12], [6.43, 4.146, 23.878], [8.178, 9.362, 21.925], [9.932, 5.523, 22.408], [4.684, 2.854, 23.509], [5.923, 0.024, 16.3], [1.061, 3.936, 19.573], [7.97, 3.311, 15.136], [9.961, 5.243, 20.311], [8.181, 6.637, 22.118], [1.165, 0.6, 18.514], [9.959, 2.55, 15.342], [1.185, 4.108, 21.928], [4.025, 7.938, 19.782], [8.42, 0.324, 18.282], [10.081, 2.23, 13.07], [0.999, 9.515, 19.8], [9.967, 1.701, 17.415], [2.934, 1.707, 23.935], [2.931, 4.148, 23.886], [3.24, 0.223, 15.583], [8.198, 4.321, 19.728], [9.927, 1.708, 23.935], [2.934, 6.958, 23.936], [1.263, 5.499, 18.431], [4.349, 4.965, 17.985], [1.454, 3.512, 15.406], [0.576, 4.021, 13.485], [6.431, 9.398, 23.883], [8.182, 1.39, 22.109], [4.682, 6.636, 22.116], [8.608, 5.108, 15.522], [9.929, 0.272, 22.408], [4.737, 4.097, 19.817], [6.43, 6.955, 23.935], [9.932, 6.958, 23.934], [4.688, 9.361, 21.923], [4.679, 4.109, 21.927], [2.931, 0.272, 22.408], [0.151, 6.585, 13.402], [6.292, 2.184, 14.626], [1.181, 1.384, 22.125], [3.149, 6.749, 18.593], [4.683, 8.106, 23.507], [2.862, 10.394, 20.335], [2.932, 9.399, 23.877], [8.182, 2.856, 23.504], [6.563, 1.245, 18.236], [6.535, 8.796, 18.555], [8.182, 4.114, 21.922], [6.436, 1.705, 23.932], [8.181, 8.106, 23.509], [9.93, 4.149, 23.879], [6.434, 0.269, 22.407], [2.949, 2.854, 19.562], [4.284, 5.371, 13.063], [5.822, 8.456, 16.723], [8.174, 9.445, 19.739], [8.41, 3.128, 13.248], [1.182, 2.858, 23.512], [3.114, 5.337, 20.263], [2.933, 5.52, 22.412], [9.927, 9.399, 23.88], [9.663, 8.127, 19.462], [1.071, 3.021, 17.343], [6.406, 5.262, 20.268], [6.696, 6.401, 12.908], [2.899, 1.147, 18.924], [9.858, 0.019, 20.374], [1.748, 1.704, 13.814], [4.795, 9.553, 19.912], [10.457, 6.8, 18.49], [3.483, 3.074, 15.422], [4.568, 0.444, 18.545], [6.527, 2.891, 19.398], [4.901, 1.433, 15.479], [0.728, 6.793, 15.11], [0.338, 0.261, 16.08], [7.332, 7.281, 16.312], [1.622, 8.411, 14.995], [5.269, 2.498, 17.027], [7.991, 2.374, 16.992], [2.657, 10.108, 12.985], [4.18, 7.575, 17.116], [1.583, 10.23, 14.882], [4.62, 4.248, 16.346], [3.973, 8.626, 13.292]]}, "structure_after_r2SCAN": {"cell_angstrom": [10.5, 10.5, 29.0], "elements": "O O O O O O O O O O Si O O Si O Si O Si Si Si O O Si O Si Si O O O O O O O O O Si Si Si Si O O O O Si Si Si Si O O O O O O Si O Si Si Si O Si Si O O O Si O O O O O O O O O Hf O O Hf O O O O Hf Hf O Hf Hf O O O O O O O Hf Hf Hf O O O Hf O O O O Hf O O O O O Hf Hf O O O O Hf O O O Hf Hf O O Hf Hf O O O Hf O Hf O O Hf Hf O Hf O Hf O O O O O Ga O O Ga Ga O O O Nb Ga O O O O O O O Nb Ga Ga", "tags": "1111110101100110011011001100011111101000000011001010110101000101010000002122121222221111211211111221122111122212122222112121221122222111112122111111111111111111111111", "positions_angstrom": [[3.225, 7.602, 12.098], [2.026, 5.636, 15.314], [9.199, 10.088, 10.736], [1.238, 0.378, 10.01], [9.994, 5.197, 11.153], [6.09, 5.074, 14.954], [4.453, 9.65, 6.826], [9.715, 0.297, 13.189], [8.537, 1.467, 6.377], [8.301, 7.039, 10.55], [3.444, 6.044, 11.809], [7.376, 3.233, 5.064], [0.946, 4.693, 7.066], [2.934, 1.328, 12.562], [5.522, 0.187, 10.663], [6.876, 3.673, 8.988], [5.668, 2.308, 6.589], [5.706, 0.381, 12.256], [1.359, 1.988, 10.262], [7.638, 4.477, 6.105], [7.624, 4.59, 10.069], [6.969, 2.104, 9.475], [7.037, 1.801, 5.85], [3.736, 7.984, 8.885], [0.579, 5.447, 12.317], [10.301, 10.249, 9.583], [4.227, 7.091, 6.478], [0.634, 2.072, 6.658], [2.06, 8.692, 6.96], [7.883, 8.732, 12.465], [2.033, 5.319, 11.615], [4.246, 5.876, 10.421], [7.284, 0.713, 12.402], [0.099, 2.4, 11.155], [5.04, 7.495, 14.461], [10.15, 5.696, 7.09], [8.757, 6.613, 16.193], [1.544, 3.213, 7.396], [5.978, 0.838, 9.237], [6.539, 0.26, 5.473], [0.088, 8.867, 8.792], [5.784, 6.479, 8.455], [7.687, 3.846, 7.603], [4.573, 2.698, 7.715], [7.198, 7.531, 11.61], [4.903, 7.119, 9.647], [0.469, 8.68, 7.21], [9.09, 5.178, 5.965], [5.878, 7.911, 10.708], [5.279, 3.87, 8.63], [5.278, 9.705, 13.252], [10.352, 9.984, 6.434], [2.711, 2.084, 11.181], [8.562, 10.185, 12.225], [9.738, 0.863, 8.564], [5.589, 6.134, 13.774], [5.798, 6.813, 6.848], [8.89, 5.623, 10.066], [4.536, 1.378, 8.671], [9.944, 0.983, 6.964], [3.575, 8.362, 7.296], [8.764, 5.972, 17.72], [6.461, 5.6, 6.019], [10.242, 7.363, 16.199], [6.073, 9.755, 6.689], [4.552, 1.535, 12.886], [9.519, 5.755, 8.583], [6.605, 8.215, 6.537], [3.15, 3.108, 7.055], [6.627, 10.364, 8.105], [1.504, 2.949, 8.983], [10.481, 7.232, 6.693], [4.879, 1.751, 21.69], [1.612, 8.314, 18.177], [1.376, 8.472, 23.079], [1.374, 9.726, 21.496], [6.672, 0.491, 19.856], [6.625, 5.888, 21.979], [9.919, 3.274, 18.873], [1.379, 7.0, 21.691], [6.625, 4.513, 23.449], [8.373, 9.728, 21.496], [10.126, 5.889, 21.979], [4.878, 3.22, 23.081], [6.114, 0.307, 15.992], [1.3, 4.252, 19.151], [7.982, 3.696, 14.926], [10.144, 5.65, 19.863], [8.376, 7.003, 21.689], [1.35, 0.936, 18.122], [10.07, 2.795, 15.194], [1.379, 4.475, 21.499], [4.036, 8.273, 19.485], [8.555, 0.625, 17.863], [10.095, 2.333, 13.039], [1.189, 9.844, 19.392], [10.085, 1.995, 17.151], [3.128, 2.073, 23.507], [3.126, 4.514, 23.457], [3.292, 0.524, 15.528], [8.376, 4.656, 19.315], [10.121, 2.074, 23.506], [3.128, 7.324, 23.507], [1.448, 5.81, 18.007], [4.537, 5.375, 17.599], [1.607, 3.769, 15.169], [0.618, 4.176, 13.353], [6.626, 9.764, 23.454], [8.377, 1.756, 21.68], [4.876, 7.003, 21.688], [8.823, 5.456, 15.103], [10.124, 0.638, 21.98], [4.932, 4.465, 19.418], [6.625, 7.322, 23.506], [10.126, 7.324, 23.505], [4.882, 9.727, 21.494], [4.873, 4.476, 21.498], [3.126, 0.638, 21.979], [0.338, 6.798, 13.157], [6.353, 2.484, 14.376], [1.375, 1.751, 21.696], [3.267, 7.107, 18.204], [4.878, 8.472, 23.079], [3.006, 10.76, 19.933], [3.126, 9.765, 23.448], [8.376, 3.222, 23.075], [6.71, 1.59, 17.946], [6.61, 9.058, 18.263], [8.376, 4.48, 21.493], [6.631, 2.071, 23.504], [8.375, 8.473, 23.08], [10.125, 4.516, 23.45], [6.628, 0.636, 21.978], [3.182, 3.187, 19.138], [4.35, 5.392, 13.012], [5.996, 8.759, 16.369], [8.355, 9.763, 19.352], [8.451, 3.268, 13.093], [1.376, 3.224, 23.083], [3.257, 5.658, 19.85], [3.127, 5.886, 21.984], [10.121, 9.765, 23.451], [9.783, 8.437, 19.078], [1.253, 3.322, 17.102], [6.603, 5.645, 19.835], [6.786, 6.403, 12.714], [3.098, 1.472, 18.517], [10.04, 0.358, 19.934], [1.815, 1.857, 13.717], [4.999, 9.793, 19.476], [10.564, 7.032, 18.214], [3.607, 3.309, 15.133], [4.76, 0.729, 18.2], [6.675, 3.245, 19.093], [5.018, 1.66, 15.206], [1.003, 7.047, 14.82], [0.367, 0.393, 15.818], [7.557, 7.636, 15.963], [2.131, 8.57, 14.676], [5.341, 2.76, 16.778], [8.084, 2.82, 16.781], [2.611, 10.255, 12.824], [4.273, 8.118, 16.832], [1.736, 10.45, 14.753], [4.738, 4.45, 16.073], [3.804, 8.596, 13.436]]}, "run_times": ["melt and quench of 2 cells with the learned potential PET-MAD, 64 runs (166 atoms): 2,062 to 4,913 s each on 4 vCPUs (AMD EPYC, Intel Xeon).", "r²SCAN relaxation, 128 runs (166 atoms): 105 to 1,262 s each on 16 vCPUs (AMD EPYC, Intel Xeon).", "HSE06 single point, 4 runs (166 atoms): 441 to 734 s each on 16 vCPUs (AMD EPYC)."]}